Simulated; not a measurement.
{"material": "amorphous Ta₀.₉Er₀.₁O₂.₄ on GaN", "family": "amorphous insulators on GaN and silicon carbide", "design": {"channel": "GaN", "host": "Ta", "guest": "Er", "share": 0.1, "nitrogen": 0}, "what": "one periodic stack of amorphous Ta₀.₉Er₀.₁O₂.₄ and GaN(0001), with two interfaces", "formula": "Er3Ga120Ta27H18N120O81", "method": "Quenched from the melt with the learned potential PET-MAD, and partly relaxed in r²SCAN (our DFT code) with the channel's inner planes held. The barriers use this stack's line-up, HSE06 edges for the channel, and dielectric-dependent PBE0 edges for the vibrating glass. The channel is two mirrored halves, whose backs are capped with hydrogen and face each other across a gap.", "check_against_measurements": {"summary": "Barriers for holes were compared with 18 photoemission values from three groups, mostly of simple oxides on GaN. A change of insulator within one group's values was 0.63 eV off, against 1.03 eV for predicting no change, but among the metal oxides alone it was hardly better than predicting no change. Barriers for electrons failed the same check (1.6 eV off, no better than no change), and oxynitrides, the interface's own dipole and the other properties are unchecked.", "properties": {"barrier for holes": {"bar": "missed, with an error in a change of 0.63 eV, where 0.5 was allowed and predicting no change gives 1.03", "least_change_taken_as_resolved": "0.65 eV"}}, "failed": {"barrier for electrons": "an error in a change of 1.63 eV, against a bar of 0.50 and 1.60 for predicting no change"}}, "known_limit": "Against 12 measured cases on GaN and SiC, ten of this method's conduction edges were within about 0.8 eV, as often high as low. MgO's was about 3 eV too low, and that of an oxide of Al and Ti 1.5 eV too high. So a change in the barrier for electrons between insulators was no better than predicting none. Where our DFT code holds a lanthanide's 4f shell in the core, it uses pslibrary's PAW files with an added f projector. That projector was set by agreement with VASP, so a repeat in VASP isn't wholly independent.", "caveats": ["The learned potential treated Er as Y. DFT has Er with its 4f shell in the core, so the edges leave out any 4f levels.", "By our own rule, a cell is partly crystallised if its cations' strongest Bragg peak is over half a perfect crystal's. Glassy ones have 0.15 to 0.4 of it, and some lie between.", "The hybrid's gaps of these glasses can miss those of real films by about 2 eV either way. Silica's is 9.9 eV against a measured 8.9 (Afanas'ev and Stesmans, 2000), and MgO's barriers on GaN are 2.3 eV for holes and 0.1 for electrons, against a measured 1.2 and 2.8 (Supardan and colleagues, 2019)."], "against_photoemission": "This very pair wasn't compared. In the check's Ta₂O₅ on GaN, the insulator's conduction edge over the channel's valence edge is 0.78 eV above one group's measured value, and the barrier for holes is 0.44 eV above one group's measured value. This design may miss by another amount.", "quench_ps": 13.8, "partly_crystallised": false, "strongest_bragg_peak_of_the_cations": 0.202, "barriers_ev": {"electrons": 1.511, "holes": 0.957}, "r2scan_gap_at_one_k_point_ev": 2.323, "largest_force_left_ev_angstrom": 0.159, "structure_from_learned_potential": {"lattice_angstrom": [[9.567, 5.524, 0.0], [-9.567, 5.524, 0.0], [0.0, 0.0, 45.169]], "sites_fractional": [["Ga", 0.9959, 0.502, 0.6219], ["Ga", 0.1683, 0.8338, 0.6201], ["Ga", 0.9972, 0.0012, 0.6214], ["Ga", 0.1616, 0.3312, 0.6234], ["Ga", 0.3295, 0.6629, 0.6191], ["Ga", 0.3353, 0.1714, 0.6198], ["Ga", 0.4943, 0.4976, 0.6176], ["Ga", 0.6604, 0.8357, 0.6209], ["Ga", 0.4983, 0.0055, 0.621], ["Ga", 0.6679, 0.3346, 0.6168], ["Ga", 0.8218, 0.6627, 0.6247], ["Ga", 0.8281, 0.1652, 0.6227], ["N", 0.1629, 0.6643, 0.6062], ["N", 0.3315, 0.0021, 0.6064], ["N", 0.1659, 0.1686, 0.6076], ["N", 0.3243, 0.4955, 0.6055], ["N", 0.493, 0.8345, 0.6071], ["N", 0.5011, 0.3355, 0.6046], ["N", 0.6613, 0.6694, 0.6073], ["N", 0.8291, 0.9994, 0.607], ["N", 0.6667, 0.1651, 0.6055], ["N", 0.8344, 0.5066, 0.607], ["N", 0.9953, 0.8302, 0.6097], ["N", 0.9956, 0.3333, 0.609], ["Ga", 0.1659, 0.6659, 0.5634], ["Ga", 0.3336, 0.0003, 0.5635], ["Ga", 0.1667, 0.1676, 0.5641], ["Ga", 0.3312, 0.4988, 0.563], ["Ga", 0.4992, 0.8337, 0.5637], ["Ga", 0.4998, 0.3332, 0.5624], ["Ga", 0.6669, 0.6676, 0.5639], ["Ga", 0.8327, 0.0003, 0.564], ["Ga", 0.6672, 0.1657, 0.563], ["Ga", 0.8346, 0.5022, 0.5637], ["Ga", 0.9988, 0.8325, 0.5649], ["Ga", 0.9995, 0.3333, 0.5647], ["N", 0.0, 0.5, 0.5495], ["N", 0.1667, 0.8333, 0.5495], ["N", 0.0, 0.0, 0.5495], ["N", 0.1667, 0.3333, 0.5495], ["N", 0.3333, 0.6667, 0.5495], ["N", 0.3333, 0.1667, 0.5495], ["N", 0.5, 0.5, 0.5495], ["N", 0.6667, 0.8333, 0.5495], ["N", 0.5, 0.0, 0.5495], ["N", 0.6667, 0.3333, 0.5495], ["N", 0.8333, 0.6667, 0.5495], ["N", 0.8333, 0.1667, 0.5495], ["Ga", 0.0, 0.5, 0.5062], ["Ga", 0.1667, 0.8333, 0.5062], ["Ga", 0.0, 0.0, 0.5062], ["Ga", 0.1667, 0.3333, 0.5062], ["Ga", 0.3333, 0.6667, 0.5062], ["Ga", 0.3333, 0.1667, 0.5062], ["Ga", 0.5, 0.5, 0.5062], ["Ga", 0.6667, 0.8333, 0.5062], ["Ga", 0.5, 0.0, 0.5062], ["Ga", 0.6667, 0.3333, 0.5062], ["Ga", 0.8333, 0.6667, 0.5062], ["Ga", 0.8333, 0.1667, 0.5062], ["N", 0.1667, 0.6667, 0.492], ["N", 0.3333, 1.0, 0.492], ["N", 0.1667, 0.1667, 0.492], ["N", 0.3333, 0.5, 0.492], ["N", 0.5, 0.8333, 0.492], ["N", 0.5, 0.3333, 0.492], ["N", 0.6667, 0.6667, 0.492], ["N", 0.8333, 1.0, 0.492], ["N", 0.6667, 0.1667, 0.492], ["N", 0.8333, 0.5, 0.492], ["N", 0.0, 0.8333, 0.492], ["N", 1.0, 0.3333, 0.492], ["Ga", 0.1667, 0.6667, 0.4487], ["Ga", 0.3333, 1.0, 0.4487], ["Ga", 0.1667, 0.1667, 0.4487], ["Ga", 0.3333, 0.5, 0.4487], ["Ga", 0.5, 0.8333, 0.4487], ["Ga", 0.5, 0.3333, 0.4487], ["Ga", 0.6667, 0.6667, 0.4487], ["Ga", 0.8333, 1.0, 0.4487], ["Ga", 0.6667, 0.1667, 0.4487], ["Ga", 0.8333, 0.5, 0.4487], ["Ga", 0.0, 0.8333, 0.4487], ["Ga", 1.0, 0.3333, 0.4487], ["N", 0.0, 0.5, 0.4345], ["N", 0.1667, 0.8333, 0.4345], ["N", 0.0, 0.0, 0.4345], ["N", 0.1667, 0.3333, 0.4345], ["N", 0.3333, 0.6667, 0.4345], ["N", 0.3333, 0.1667, 0.4345], ["N", 0.5, 0.5, 0.4345], ["N", 0.6667, 0.8333, 0.4345], ["N", 0.5, 0.0, 0.4345], ["N", 0.6667, 0.3333, 0.4345], ["N", 0.8333, 0.6667, 0.4345], ["N", 0.8333, 0.1667, 0.4345], ["Ga", 0.0, 0.5, 0.3912], ["Ga", 0.1667, 0.8333, 0.3912], ["Ga", 0.0, 0.0, 0.3912], ["Ga", 0.1667, 0.3333, 0.3912], ["Ga", 0.3333, 0.6667, 0.3912], ["Ga", 0.3333, 0.1667, 0.3912], ["Ga", 0.5, 0.5, 0.3912], ["Ga", 0.6667, 0.8333, 0.3912], ["Ga", 0.5, 0.0, 0.3912], ["Ga", 0.6667, 0.3333, 0.3912], ["Ga", 0.8333, 0.6667, 0.3912], ["Ga", 0.8333, 0.1667, 0.3912], ["N", 0.1667, 0.6667, 0.377], ["N", 0.3333, 1.0, 0.377], ["N", 0.1667, 0.1667, 0.377], ["N", 0.3333, 0.5, 0.377], ["N", 0.5, 0.8333, 0.377], ["N", 0.5, 0.3333, 0.377], ["N", 0.6667, 0.6667, 0.377], ["N", 0.8333, 1.0, 0.377], ["N", 0.6667, 0.1667, 0.377], ["N", 0.8333, 0.5, 0.377], ["N", 0.0, 0.8333, 0.377], ["N", 1.0, 0.3333, 0.377], ["H", 0.3333, 1.0, 0.3544], ["H", 0.1667, 0.1667, 0.3544], ["H", 0.3333, 0.5, 0.3544], ["H", 0.5, 0.8333, 0.3544], ["H", 0.6667, 0.6667, 0.3544], ["H", 0.6667, 0.1667, 0.3544], ["H", 0.8333, 0.5, 0.3544], ["H", 0.0, 0.8333, 0.3544], ["H", 1.0, 0.3333, 0.3544], ["Ga", 0.0039, 0.4988, 0.0001], ["Ga", 0.1675, 0.8303, 0.0021], ["Ga", 0.0033, 0.9988, 0.002], ["Ga", 0.1675, 0.3306, 0.9999], ["Ga", 0.3364, 0.6679, 0.001], ["Ga", 0.3321, 0.1638, 0.998], ["Ga", 0.5056, 0.4983, 0.9991], ["Ga", 0.6695, 0.8291, 0.9991], ["Ga", 0.501, 0.998, 0.9991], ["Ga", 0.6693, 0.3312, 0.0005], ["Ga", 0.835, 0.6661, 0.0014], ["Ga", 0.8384, 0.1654, 0.0027], ["N", 0.1677, 0.664, 0.0153], ["N", 0.3347, 0.999, 0.0135], ["N", 0.1691, 0.166, 0.0151], ["N", 0.3374, 0.4993, 0.0127], ["N", 0.5046, 0.8338, 0.0136], ["N", 0.5008, 0.3288, 0.0131], ["N", 0.6681, 0.664, 0.0152], ["N", 0.8343, 0.996, 0.0143], ["N", 0.6674, 0.1632, 0.0143], ["N", 0.8366, 0.4992, 0.0139], ["N", 0.0016, 0.8314, 0.0156], ["N", 0.005, 0.3354, 0.0152], ["Ga", 0.1665, 0.666, 0.058], ["Ga", 0.3339, 0.0007, 0.057], ["Ga", 0.1675, 0.1669, 0.0576], ["Ga", 0.3341, 0.4997, 0.0568], ["Ga", 0.5012, 0.8339, 0.057], ["Ga", 0.4997, 0.3326, 0.0568], ["Ga", 0.6666, 0.6664, 0.0576], ["Ga", 0.8331, 0.9987, 0.0576], ["Ga", 0.6662, 0.166, 0.0575], ["Ga", 0.8341, 0.5, 0.0574], ["Ga", 0.0001, 0.833, 0.0582], ["Ga", 0.0014, 0.3343, 0.0579], ["N", 0.0, 0.5, 0.0717], ["N", 0.1667, 0.8333, 0.0717], ["N", 0.0, 0.0, 0.0717], ["N", 0.1667, 0.3333, 0.0717], ["N", 0.3333, 0.6667, 0.0717], ["N", 0.3333, 0.1667, 0.0717], ["N", 0.5, 0.5, 0.0717], ["N", 0.6667, 0.8333, 0.0717], ["N", 0.5, 0.0, 0.0717], ["N", 0.6667, 0.3333, 0.0717], ["N", 0.8333, 0.6667, 0.0717], ["N", 0.8333, 0.1667, 0.0717], ["Ga", 0.0, 0.5, 0.115], ["Ga", 0.1667, 0.8333, 0.115], ["Ga", 0.0, 0.0, 0.115], ["Ga", 0.1667, 0.3333, 0.115], ["Ga", 0.3333, 0.6667, 0.115], ["Ga", 0.3333, 0.1667, 0.115], ["Ga", 0.5, 0.5, 0.115], ["Ga", 0.6667, 0.8333, 0.115], ["Ga", 0.5, 0.0, 0.115], ["Ga", 0.6667, 0.3333, 0.115], ["Ga", 0.8333, 0.6667, 0.115], ["Ga", 0.8333, 0.1667, 0.115], ["N", 0.1667, 0.6667, 0.1292], ["N", 0.3333, 1.0, 0.1292], ["N", 0.1667, 0.1667, 0.1292], ["N", 0.3333, 0.5, 0.1292], ["N", 0.5, 0.8333, 0.1292], ["N", 0.5, 0.3333, 0.1292], ["N", 0.6667, 0.6667, 0.1292], ["N", 0.8333, 1.0, 0.1292], ["N", 0.6667, 0.1667, 0.1292], ["N", 0.8333, 0.5, 0.1292], ["N", 0.0, 0.8333, 0.1292], ["N", 1.0, 0.3333, 0.1292], ["Ga", 0.1667, 0.6667, 0.1725], ["Ga", 0.3333, 1.0, 0.1725], ["Ga", 0.1667, 0.1667, 0.1725], ["Ga", 0.3333, 0.5, 0.1725], ["Ga", 0.5, 0.8333, 0.1725], ["Ga", 0.5, 0.3333, 0.1725], ["Ga", 0.6667, 0.6667, 0.1725], ["Ga", 0.8333, 1.0, 0.1725], ["Ga", 0.6667, 0.1667, 0.1725], ["Ga", 0.8333, 0.5, 0.1725], ["Ga", 0.0, 0.8333, 0.1725], ["Ga", 1.0, 0.3333, 0.1725], ["N", 0.0, 0.5, 0.1867], ["N", 0.1667, 0.8333, 0.1867], ["N", 0.0, 0.0, 0.1867], ["N", 0.1667, 0.3333, 0.1867], ["N", 0.3333, 0.6667, 0.1867], ["N", 0.3333, 0.1667, 0.1867], ["N", 0.5, 0.5, 0.1867], ["N", 0.6667, 0.8333, 0.1867], ["N", 0.5, 0.0, 0.1867], ["N", 0.6667, 0.3333, 0.1867], ["N", 0.8333, 0.6667, 0.1867], ["N", 0.8333, 0.1667, 0.1867], ["Ga", 0.0, 0.5, 0.23], ["Ga", 0.1667, 0.8333, 0.23], ["Ga", 0.0, 0.0, 0.23], ["Ga", 0.1667, 0.3333, 0.23], ["Ga", 0.3333, 0.6667, 0.23], ["Ga", 0.3333, 0.1667, 0.23], ["Ga", 0.5, 0.5, 0.23], ["Ga", 0.6667, 0.8333, 0.23], ["Ga", 0.5, 0.0, 0.23], ["Ga", 0.6667, 0.3333, 0.23], ["Ga", 0.8333, 0.6667, 0.23], ["Ga", 0.8333, 0.1667, 0.23], ["N", 0.1667, 0.6667, 0.2442], ["N", 0.3333, 1.0, 0.2442], ["N", 0.1667, 0.1667, 0.2442], ["N", 0.3333, 0.5, 0.2442], ["N", 0.5, 0.8333, 0.2442], ["N", 0.5, 0.3333, 0.2442], ["N", 0.6667, 0.6667, 0.2442], ["N", 0.8333, 1.0, 0.2442], ["N", 0.6667, 0.1667, 0.2442], ["N", 0.8333, 0.5, 0.2442], ["N", 0.0, 0.8333, 0.2442], ["N", 1.0, 0.3333, 0.2442], ["H", 0.3333, 1.0, 0.2667], ["H", 0.1667, 0.1667, 0.2667], ["H", 0.3333, 0.5, 0.2667], ["H", 0.5, 0.8333, 0.2667], ["H", 0.6667, 0.6667, 0.2667], ["H", 0.6667, 0.1667, 0.2667], ["H", 0.8333, 0.5, 0.2667], ["H", 0.0, 0.8333, 0.2667], ["H", 1.0, 0.3333, 0.2667], ["O", 0.853, 0.8235, 0.9134], ["O", 0.0971, 0.1042, 0.856], ["O", 0.2671, 0.287, 0.9027], ["Er", 0.0415, 0.4235, 0.8264], ["Ta", 0.1785, 0.6671, 0.6814], ["Ta", 0.68, 0.6034, 0.7022], ["O", 0.9061, 0.0033, 0.7616], ["O", 0.3789, 0.5595, 0.7746], ["Ta", 0.1962, 0.3015, 0.8628], ["Ta", 0.9718, 0.2008, 0.7666], ["Ta", 0.2482, 0.5828, 0.7566], ["O", 0.7985, 0.0112, 0.7084], ["O", 0.3115, 0.6861, 0.9612], ["O", 0.2395, 0.6045, 0.9043], ["O", 0.244, 0.5592, 0.7136], ["O", 0.9903, 0.1154, 0.9107], ["O", 0.539, 0.7219, 0.8461], ["O", 0.559, 0.4204, 0.8012], ["O", 0.7898, 0.9366, 0.863], ["Ta", 0.3343, 0.9182, 0.7341], ["Ta", 0.8526, 0.5218, 0.8818], ["O", 0.9394, 0.2209, 0.8056], ["O", 0.6404, 0.1797, 0.713], ["Ta", 0.977, 0.9009, 0.742], ["Ta", 0.5003, 0.2219, 0.8569], ["Ta", 0.6415, 0.9909, 0.687], ["O", 0.0156, 0.5376, 0.6636], ["O", 0.0284, 0.9894, 0.9615], ["O", 0.2135, 0.3809, 0.823], ["O", 0.2883, 0.8604, 0.9098], ["O", 0.8733, 0.192, 0.963], ["O", 0.6175, 0.9351, 0.8076], ["Ta", 0.7069, 0.8534, 0.8246], ["Ta", 0.0054, 0.8339, 0.937], ["Ta", 0.1865, 0.8168, 0.8716], ["O", 0.7599, 0.6345, 0.6635], ["O", 0.8501, 0.5958, 0.817], ["O", 0.3919, 0.3004, 0.8482], ["Ta", 0.6356, 0.2091, 0.7543], ["O", 0.1375, 0.7984, 0.961], ["Er", 0.4422, 0.5099, 0.8194], ["O", 0.1621, 0.3049, 0.9598], ["O", 0.3105, 0.162, 0.9577], ["O", 0.0832, 0.4509, 0.7743], ["O", 0.0513, 0.3338, 0.8679], ["O", 0.6797, 0.3255, 0.6565], ["O", 0.742, 0.3964, 0.7667], ["O", 0.8985, 0.4137, 0.9046], ["O", 0.9329, 0.7625, 0.7726], ["O", 0.0078, 0.2658, 0.7243], ["O", 0.6721, 0.8008, 0.9593], ["Ta", 0.9572, 0.9801, 0.8827], ["O", 0.31, 0.6255, 0.6607], ["O", 0.7411, 0.566, 0.9052], ["O", 0.1699, 0.7528, 0.7179], ["O", 0.8229, 0.1519, 0.6644], ["O", 0.1641, 0.8311, 0.8135], ["O", 0.6964, 0.1404, 0.916], ["O", 0.3091, 0.7546, 0.8537], ["Ta", 0.4954, 0.0081, 0.9175], ["O", 0.1818, 0.9715, 0.7515], ["O", 0.3071, 0.9917, 0.8572], ["O", 0.7744, 0.1683, 0.7608], ["O", 0.4709, 0.0275, 0.7656], ["O", 0.4802, 0.1501, 0.8965], ["Ta", 0.716, 0.5485, 0.7831], ["O", 0.4496, 0.2445, 0.7554], ["O", 0.431, 0.453, 0.6557], ["O", 0.3641, 0.0747, 0.7113], ["Ta", 0.5333, 0.2291, 0.682], ["O", 0.534, 0.0507, 0.6617], ["O", 0.0216, 0.6002, 0.8573], ["O", 0.3784, 0.187, 0.6592], ["O", 0.6742, 0.586, 0.745], ["O", 0.0799, 0.0688, 0.7149], ["Ta", 0.174, 0.1771, 0.935], ["O", 0.8626, 0.7776, 0.7136], ["O", 0.3523, 0.5023, 0.8669], ["O", 0.2173, 0.8214, 0.6592], ["O", 0.5509, 0.5118, 0.9595], ["O", 0.0169, 0.4969, 0.9573], ["O", 0.1435, 0.3262, 0.6665], ["O", 0.9934, 0.0352, 0.6605], ["O", 0.5955, 0.4048, 0.7017], ["Ta", 0.168, 0.6558, 0.9362], ["O", 0.8462, 0.6896, 0.9603], ["O", 0.5331, 0.654, 0.9084], ["O", 0.523, 0.8792, 0.8966], ["O", 0.5201, 0.6195, 0.7005], ["Ta", 0.3332, 0.4708, 0.6863], ["O", 0.7073, 0.3315, 0.9604], ["O", 0.4904, 0.9997, 0.9584], ["Ta", 0.9814, 0.7889, 0.817], ["Ta", 0.6658, 0.6594, 0.9347], ["O", 0.4684, 0.892, 0.7119], ["O", 0.1218, 0.9822, 0.9098], ["Ta", 0.275, 0.1826, 0.7405], ["O", 0.5293, 0.1399, 0.8246], ["O", 0.6637, 0.688, 0.8017], ["O", 0.1678, 0.2243, 0.7666], ["O", 0.0052, 0.8265, 0.861], ["O", 0.9043, 0.9075, 0.8158], ["O", 0.2993, 0.7663, 0.7682], ["O", 0.0314, 0.6979, 0.9097], ["Er", 0.4033, 0.9196, 0.8129], ["Ta", 0.9778, 0.1466, 0.6901], ["O", 0.3146, 0.3318, 0.7126], ["Ta", 0.4175, 0.683, 0.8813], ["Ta", 0.8211, 0.2906, 0.9385], ["O", 0.6949, 0.3753, 0.8614], ["O", 0.63, 0.8596, 0.6609]]}, "structure_after_r2scan": {"lattice_angstrom": [[9.567, 5.524, 0.0], [-9.567, 5.524, 0.0], [0.0, 0.0, 45.169]], "sites_fractional": [["Ga", 0.9963, 0.502, 0.6222], ["Ga", 0.1689, 0.8337, 0.621], ["Ga", 0.9977, 0.0012, 0.6217], ["Ga", 0.1626, 0.3319, 0.6238], ["Ga", 0.3298, 0.6628, 0.6194], ["Ga", 0.3355, 0.1713, 0.6201], ["Ga", 0.4943, 0.4974, 0.6183], ["Ga", 0.661, 0.8356, 0.6212], ["Ga", 0.4991, 0.0056, 0.6212], ["Ga", 0.668, 0.3347, 0.6172], ["Ga", 0.8215, 0.6624, 0.6248], ["Ga", 0.8292, 0.1657, 0.6228], ["N", 0.1635, 0.6648, 0.6065], ["N", 0.3319, 0.0017, 0.6068], ["N", 0.1663, 0.169, 0.6078], ["N", 0.3247, 0.4957, 0.6057], ["N", 0.4936, 0.8347, 0.6073], ["N", 0.5013, 0.3356, 0.6048], ["N", 0.6613, 0.6693, 0.6074], ["N", 0.8297, 0.9997, 0.6072], ["N", 0.6674, 0.1655, 0.6057], ["N", 0.8348, 0.5065, 0.6071], ["N", 0.9959, 0.8302, 0.61], ["N", 0.9966, 0.3337, 0.609], ["Ga", 0.166, 0.6661, 0.5636], ["Ga", 0.3335, 0.0002, 0.5637], ["Ga", 0.1668, 0.1678, 0.5642], ["Ga", 0.3312, 0.4988, 0.5632], ["Ga", 0.4992, 0.8338, 0.5638], ["Ga", 0.4999, 0.3334, 0.5626], ["Ga", 0.6667, 0.6675, 0.564], ["Ga", 0.8327, 0.0003, 0.5641], ["Ga", 0.6673, 0.1658, 0.5632], ["Ga", 0.8347, 0.5022, 0.5639], ["Ga", 0.9989, 0.8324, 0.5651], ["Ga", 0.9997, 0.3334, 0.5648], ["N", 0.0, 0.5, 0.5495], ["N", 0.1667, 0.8333, 0.5495], ["N", 0.0, 0.0, 0.5495], ["N", 0.1667, 0.3333, 0.5495], ["N", 0.3333, 0.6667, 0.5495], ["N", 0.3333, 0.1667, 0.5495], ["N", 0.5, 0.5, 0.5495], ["N", 0.6667, 0.8333, 0.5495], ["N", 0.5, 0.0, 0.5495], ["N", 0.6667, 0.3333, 0.5495], ["N", 0.8333, 0.6667, 0.5495], ["N", 0.8333, 0.1667, 0.5495], ["Ga", 0.0, 0.5, 0.5062], ["Ga", 0.1667, 0.8333, 0.5062], ["Ga", 0.0, 0.0, 0.5062], ["Ga", 0.1667, 0.3333, 0.5062], ["Ga", 0.3333, 0.6667, 0.5062], ["Ga", 0.3333, 0.1667, 0.5062], ["Ga", 0.5, 0.5, 0.5062], ["Ga", 0.6667, 0.8333, 0.5062], ["Ga", 0.5, 0.0, 0.5062], ["Ga", 0.6667, 0.3333, 0.5062], ["Ga", 0.8333, 0.6667, 0.5062], ["Ga", 0.8333, 0.1667, 0.5062], ["N", 0.1667, 0.6667, 0.492], ["N", 0.3333, 1.0, 0.492], ["N", 0.1667, 0.1667, 0.492], ["N", 0.3333, 0.5, 0.492], ["N", 0.5, 0.8333, 0.492], ["N", 0.5, 0.3333, 0.492], ["N", 0.6667, 0.6667, 0.492], ["N", 0.8333, 1.0, 0.492], ["N", 0.6667, 0.1667, 0.492], ["N", 0.8333, 0.5, 0.492], ["N", 0.0, 0.8333, 0.492], ["N", 1.0, 0.3333, 0.492], ["Ga", 0.1667, 0.6667, 0.4487], ["Ga", 0.3333, 1.0, 0.4487], ["Ga", 0.1667, 0.1667, 0.4487], ["Ga", 0.3333, 0.5, 0.4487], ["Ga", 0.5, 0.8333, 0.4487], ["Ga", 0.5, 0.3333, 0.4487], ["Ga", 0.6667, 0.6667, 0.4487], ["Ga", 0.8333, 1.0, 0.4487], ["Ga", 0.6667, 0.1667, 0.4487], ["Ga", 0.8333, 0.5, 0.4487], ["Ga", 0.0, 0.8333, 0.4487], ["Ga", 1.0, 0.3333, 0.4487], ["N", 0.0, 0.5, 0.4345], ["N", 0.1667, 0.8333, 0.4345], ["N", 0.0, 0.0, 0.4345], ["N", 0.1667, 0.3333, 0.4345], ["N", 0.3333, 0.6667, 0.4345], ["N", 0.3333, 0.1667, 0.4345], ["N", 0.5, 0.5, 0.4345], ["N", 0.6667, 0.8333, 0.4345], ["N", 0.5, 0.0, 0.4345], ["N", 0.6667, 0.3333, 0.4345], ["N", 0.8333, 0.6667, 0.4345], ["N", 0.8333, 0.1667, 0.4345], ["Ga", 0.0, 0.5, 0.3912], ["Ga", 0.1667, 0.8333, 0.3912], ["Ga", 0.0, 0.0, 0.3912], ["Ga", 0.1667, 0.3333, 0.3912], ["Ga", 0.3333, 0.6667, 0.3912], ["Ga", 0.3333, 0.1667, 0.3912], ["Ga", 0.5, 0.5, 0.3912], ["Ga", 0.6667, 0.8333, 0.3912], ["Ga", 0.5, 0.0, 0.3912], ["Ga", 0.6667, 0.3333, 0.3912], ["Ga", 0.8333, 0.6667, 0.3912], ["Ga", 0.8333, 0.1667, 0.3912], ["N", 0.1667, 0.6667, 0.377], ["N", 0.3333, 1.0, 0.377], ["N", 0.1667, 0.1667, 0.377], ["N", 0.3333, 0.5, 0.377], ["N", 0.5, 0.8333, 0.377], ["N", 0.5, 0.3333, 0.377], ["N", 0.6667, 0.6667, 0.377], ["N", 0.8333, 1.0, 0.377], ["N", 0.6667, 0.1667, 0.377], ["N", 0.8333, 0.5, 0.377], ["N", 0.0, 0.8333, 0.377], ["N", 1.0, 0.3333, 0.377], ["H", 0.3333, 1.0, 0.3544], ["H", 0.1667, 0.1667, 0.3544], ["H", 0.3333, 0.5, 0.3544], ["H", 0.5, 0.8333, 0.3544], ["H", 0.6667, 0.6667, 0.3544], ["H", 0.6667, 0.1667, 0.3544], ["H", 0.8333, 0.5, 0.3544], ["H", 0.0, 0.8333, 0.3544], ["H", 1.0, 0.3333, 0.3544], ["Ga", 0.0041, 0.4997, 0.9996], ["Ga", 0.1676, 0.8312, 0.0018], ["Ga", 0.0041, 0.0001, 0.0016], ["Ga", 0.1676, 0.3316, 1.0], ["Ga", 0.3364, 0.6688, 0.0007], ["Ga", 0.3326, 0.1655, 0.998], ["Ga", 0.5066, 0.4998, 0.9988], ["Ga", 0.6698, 0.8304, 0.9989], ["Ga", 0.5009, 0.9992, 0.9987], ["Ga", 0.6695, 0.3322, 0.0], ["Ga", 0.8353, 0.6673, 0.0008], ["Ga", 0.8385, 0.1673, 0.002], ["N", 0.1677, 0.6648, 0.0151], ["N", 0.3347, 0.0001, 0.0133], ["N", 0.1696, 0.1672, 0.015], ["N", 0.3381, 0.5005, 0.0126], ["N", 0.5046, 0.8348, 0.0134], ["N", 0.5016, 0.3305, 0.013], ["N", 0.6692, 0.6656, 0.015], ["N", 0.8352, 0.998, 0.0139], ["N", 0.6676, 0.1644, 0.014], ["N", 0.8371, 0.5003, 0.0136], ["N", 0.0018, 0.8323, 0.0153], ["N", 0.0051, 0.3367, 0.0151], ["Ga", 0.1663, 0.666, 0.0578], ["Ga", 0.3339, 0.0008, 0.0569], ["Ga", 0.1675, 0.167, 0.0575], ["Ga", 0.3342, 0.4999, 0.0567], ["Ga", 0.5011, 0.8341, 0.0569], ["Ga", 0.4998, 0.3328, 0.0567], ["Ga", 0.6668, 0.6666, 0.0575], ["Ga", 0.8332, 0.9991, 0.0573], ["Ga", 0.6662, 0.1661, 0.0572], ["Ga", 0.8341, 0.5003, 0.0571], ["Ga", 1.0, 0.833, 0.058], ["Ga", 0.0014, 0.3345, 0.0577], ["N", 0.0, 0.5, 0.0717], ["N", 0.1667, 0.8333, 0.0717], ["N", 0.0, 0.0, 0.0717], ["N", 0.1667, 0.3333, 0.0717], ["N", 0.3333, 0.6667, 0.0717], ["N", 0.3333, 0.1667, 0.0717], ["N", 0.5, 0.5, 0.0717], ["N", 0.6667, 0.8333, 0.0717], ["N", 0.5, 0.0, 0.0717], ["N", 0.6667, 0.3333, 0.0717], ["N", 0.8333, 0.6667, 0.0717], ["N", 0.8333, 0.1667, 0.0717], ["Ga", 0.0, 0.5, 0.115], ["Ga", 0.1667, 0.8333, 0.115], ["Ga", 0.0, 0.0, 0.115], ["Ga", 0.1667, 0.3333, 0.115], ["Ga", 0.3333, 0.6667, 0.115], ["Ga", 0.3333, 0.1667, 0.115], ["Ga", 0.5, 0.5, 0.115], ["Ga", 0.6667, 0.8333, 0.115], ["Ga", 0.5, 0.0, 0.115], ["Ga", 0.6667, 0.3333, 0.115], ["Ga", 0.8333, 0.6667, 0.115], ["Ga", 0.8333, 0.1667, 0.115], ["N", 0.1667, 0.6667, 0.1292], ["N", 0.3333, 1.0, 0.1292], ["N", 0.1667, 0.1667, 0.1292], ["N", 0.3333, 0.5, 0.1292], ["N", 0.5, 0.8333, 0.1292], ["N", 0.5, 0.3333, 0.1292], ["N", 0.6667, 0.6667, 0.1292], ["N", 0.8333, 1.0, 0.1292], ["N", 0.6667, 0.1667, 0.1292], ["N", 0.8333, 0.5, 0.1292], ["N", 0.0, 0.8333, 0.1292], ["N", 1.0, 0.3333, 0.1292], ["Ga", 0.1667, 0.6667, 0.1725], ["Ga", 0.3333, 1.0, 0.1725], ["Ga", 0.1667, 0.1667, 0.1725], ["Ga", 0.3333, 0.5, 0.1725], ["Ga", 0.5, 0.8333, 0.1725], ["Ga", 0.5, 0.3333, 0.1725], ["Ga", 0.6667, 0.6667, 0.1725], ["Ga", 0.8333, 1.0, 0.1725], ["Ga", 0.6667, 0.1667, 0.1725], ["Ga", 0.8333, 0.5, 0.1725], ["Ga", 0.0, 0.8333, 0.1725], ["Ga", 1.0, 0.3333, 0.1725], ["N", 0.0, 0.5, 0.1867], ["N", 0.1667, 0.8333, 0.1867], ["N", 0.0, 0.0, 0.1867], ["N", 0.1667, 0.3333, 0.1867], ["N", 0.3333, 0.6667, 0.1867], ["N", 0.3333, 0.1667, 0.1867], ["N", 0.5, 0.5, 0.1867], ["N", 0.6667, 0.8333, 0.1867], ["N", 0.5, 0.0, 0.1867], ["N", 0.6667, 0.3333, 0.1867], ["N", 0.8333, 0.6667, 0.1867], ["N", 0.8333, 0.1667, 0.1867], ["Ga", 0.0, 0.5, 0.23], ["Ga", 0.1667, 0.8333, 0.23], ["Ga", 0.0, 0.0, 0.23], ["Ga", 0.1667, 0.3333, 0.23], ["Ga", 0.3333, 0.6667, 0.23], ["Ga", 0.3333, 0.1667, 0.23], ["Ga", 0.5, 0.5, 0.23], ["Ga", 0.6667, 0.8333, 0.23], ["Ga", 0.5, 0.0, 0.23], ["Ga", 0.6667, 0.3333, 0.23], ["Ga", 0.8333, 0.6667, 0.23], ["Ga", 0.8333, 0.1667, 0.23], ["N", 0.1667, 0.6667, 0.2442], ["N", 0.3333, 1.0, 0.2442], ["N", 0.1667, 0.1667, 0.2442], ["N", 0.3333, 0.5, 0.2442], ["N", 0.5, 0.8333, 0.2442], ["N", 0.5, 0.3333, 0.2442], ["N", 0.6667, 0.6667, 0.2442], ["N", 0.8333, 1.0, 0.2442], ["N", 0.6667, 0.1667, 0.2442], ["N", 0.8333, 0.5, 0.2442], ["N", 0.0, 0.8333, 0.2442], ["N", 1.0, 0.3333, 0.2442], ["H", 0.3333, 1.0, 0.2667], ["H", 0.1667, 0.1667, 0.2667], ["H", 0.3333, 0.5, 0.2667], ["H", 0.5, 0.8333, 0.2667], ["H", 0.6667, 0.6667, 0.2667], ["H", 0.6667, 0.1667, 0.2667], ["H", 0.8333, 0.5, 0.2667], ["H", 0.0, 0.8333, 0.2667], ["H", 1.0, 0.3333, 0.2667], ["O", 0.8544, 0.8279, 0.9133], ["O", 0.0952, 0.1084, 0.8555], ["O", 0.2653, 0.2917, 0.9027], ["Er", 0.0456, 0.4287, 0.825], ["Ta", 0.1781, 0.6626, 0.6821], ["Ta", 0.68, 0.6007, 0.7027], ["O", 0.8888, 0.9772, 0.7618], ["O", 0.3657, 0.5635, 0.7758], ["Ta", 0.1945, 0.3057, 0.8628], ["Ta", 0.9599, 0.1749, 0.7646], ["Ta", 0.2449, 0.5991, 0.7568], ["O", 0.7999, 0.0149, 0.7088], ["O", 0.3097, 0.6838, 0.9609], ["O", 0.2389, 0.6066, 0.9037], ["O", 0.2394, 0.553, 0.7135], ["O", 0.989, 0.1183, 0.9107], ["O", 0.5419, 0.7214, 0.8463], ["O", 0.5462, 0.4219, 0.8003], ["O", 0.7896, 0.9395, 0.8624], ["Ta", 0.3393, 0.9204, 0.7348], ["Ta", 0.8414, 0.52, 0.8788], ["O", 0.9512, 0.2318, 0.8017], ["O", 0.6405, 0.1812, 0.7132], ["Ta", 0.9779, 0.8904, 0.7424], ["Ta", 0.4861, 0.2129, 0.8564], ["Ta", 0.6429, 0.9913, 0.6873], ["O", 0.0158, 0.5334, 0.6639], ["O", 0.0311, 0.9924, 0.9613], ["O", 0.2123, 0.3852, 0.8227], ["O", 0.2873, 0.8613, 0.9093], ["O", 0.8705, 0.1974, 0.9624], ["O", 0.6124, 0.9376, 0.8089], ["Ta", 0.7034, 0.8543, 0.8242], ["Ta", 0.008, 0.8364, 0.9362], ["Ta", 0.1856, 0.8155, 0.871], ["O", 0.7563, 0.632, 0.6634], ["O", 0.8306, 0.5972, 0.8209], ["O", 0.3866, 0.3005, 0.8478], ["Ta", 0.637, 0.2114, 0.7549], ["O", 0.1388, 0.8006, 0.9609], ["Er", 0.4368, 0.5153, 0.8191], ["O", 0.1597, 0.3057, 0.9599], ["O", 0.3124, 0.1673, 0.9577], ["O", 0.0853, 0.4965, 0.7773], ["O", 0.0482, 0.3369, 0.8669], ["O", 0.6788, 0.3265, 0.6568], ["O", 0.7406, 0.3961, 0.769], ["O", 0.8912, 0.4192, 0.9032], ["O", 0.9337, 0.7549, 0.7737], ["O", 0.0099, 0.2639, 0.7256], ["O", 0.6738, 0.8042, 0.9591], ["Ta", 0.9564, 0.9844, 0.8825], ["O", 0.3108, 0.6261, 0.661], ["O", 0.7391, 0.5713, 0.9031], ["O", 0.1771, 0.7458, 0.72], ["O", 0.8255, 0.1528, 0.6645], ["O", 0.1628, 0.8306, 0.8152], ["O", 0.6951, 0.145, 0.9157], ["O", 0.3111, 0.7569, 0.8529], ["Ta", 0.4957, 0.0112, 0.9171], ["O", 0.183, 0.9659, 0.7512], ["O", 0.3093, 0.995, 0.8572], ["O", 0.769, 0.1604, 0.7604], ["O", 0.4733, 0.034, 0.7659], ["O", 0.4749, 0.1505, 0.8969], ["Ta", 0.7094, 0.5476, 0.7843], ["O", 0.449, 0.2455, 0.755], ["O", 0.4308, 0.4555, 0.6562], ["O", 0.3622, 0.075, 0.7112], ["Ta", 0.5325, 0.2277, 0.6822], ["O", 0.5344, 0.0506, 0.6618], ["O", 0.0197, 0.6035, 0.8559], ["O", 0.378, 0.1867, 0.6593], ["O", 0.6771, 0.5864, 0.7453], ["O", 0.073, 0.062, 0.7153], ["Ta", 0.1744, 0.1799, 0.935], ["O", 0.871, 0.7685, 0.7133], ["O", 0.3516, 0.5059, 0.8663], ["O", 0.2138, 0.8177, 0.6602], ["O", 0.5537, 0.5161, 0.9593], ["O", 0.0156, 0.5, 0.9567], ["O", 0.1429, 0.3246, 0.6668], ["O", 0.9941, 0.0332, 0.6608], ["O", 0.594, 0.4034, 0.7021], ["Ta", 0.1687, 0.6586, 0.9357], ["O", 0.8478, 0.6915, 0.9597], ["O", 0.5328, 0.6581, 0.9085], ["O", 0.5235, 0.8844, 0.8952], ["O", 0.5198, 0.6182, 0.7019], ["Ta", 0.3344, 0.472, 0.6875], ["O", 0.7055, 0.3349, 0.9598], ["O", 0.4874, 0.9987, 0.9581], ["Ta", 0.9784, 0.7867, 0.8184], ["Ta", 0.6676, 0.6635, 0.9344], ["O", 0.4715, 0.8928, 0.7121], ["O", 0.1234, 0.9884, 0.9098], ["Ta", 0.2743, 0.1788, 0.7403], ["O", 0.5235, 0.1417, 0.8231], ["O", 0.6577, 0.6915, 0.8001], ["O", 0.1575, 0.2061, 0.7665], ["O", 0.0078, 0.8322, 0.8618], ["O", 0.9036, 0.9055, 0.8162], ["O", 0.3118, 0.7853, 0.7695], ["O", 0.0348, 0.7036, 0.909], ["Er", 0.4008, 0.9235, 0.8131], ["Ta", 0.9813, 0.1472, 0.69], ["O", 0.3107, 0.3273, 0.7126], ["Ta", 0.4183, 0.6868, 0.8811], ["Ta", 0.8208, 0.2973, 0.9377], ["O", 0.6835, 0.3667, 0.861], ["O", 0.6325, 0.8598, 0.6613]]}, "definitions": "The barrier for holes is the channel's valence edge less the insulator's, and that for electrons is the insulator's conduction edge less the channel's. By our own rule, the glass's valence edge passes over one filled level for every 20 anions, which in oxides usually puts it 0.2 to 0.7 eV under the highest, and with nitrogen can put it further. Its conduction edge passes over up to as many empty levels that are spread over fewer than ten atoms.", "run_times": ["r²SCAN and HSE06 on the channel's crystal in our DFT code (4 atoms): 11 s on 16 vCPUs (Intel Xeon).", "melt, quench and vibrations of the glass with PET-MAD, 6 runs (102 atoms): 1,418 to 2,012 s each on 4 vCPUs (AMD EPYC).", "r²SCAN relaxation of the glass in our DFT code, 6 runs (102 atoms): 245 to 783 s each on 16 vCPUs (AMD EPYC, Intel Xeon).", "levels of the glass in our DFT code, once with HSE06 and twice with dielectric-dependent PBE0, 6 runs (102 atoms): 231 to 767 s each on 16 vCPUs (AMD EPYC, Intel Xeon).", "melt and quench of the insulator on the channel with PET-MAD, 10 runs (279 atoms): 890 to 1,611 s each on 16 vCPUs (AMD EPYC, Intel Xeon).", "r²SCAN relaxation of the stack in our DFT code, 10 runs (369 atoms): 392 to 779 s each on 16 vCPUs (AMD EPYC, Intel Xeon)."]}